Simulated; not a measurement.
{"formula": "Na2CeCdSe4", "space_group": "P2/m", "property": "band gap", "method": {"name": "HSE06, without phonons or spin–orbit coupling, but for the values that name the coupling", "program": "dft", "known_error": "In our three tests on gaps that end in an empty f level, HSE06 without spin–orbit coupling lay 0 to 1.1 eV above the measured optical gap."}, "notes": ["The change that spin–orbit coupling makes to the gap is from HSE06 made self-consistent with it.", "Coordinates of k are in the reciprocal axes of the conventional cell.", "The remaining notes are on the crystal's structure and ground state.", "r²SCAN leaves the 4f electron of trivalent Ce at the Fermi level, which can make an insulator a metal. A partly filled 4f shell has several states in r²SCAN, and a calculation can end in one that is up to 0.1 eV per atom above the lowest."], "caution": "The crystal's structure or ground state is in some doubt; see the notes after the results.", "structure": {"cell": {"a": 6.992, "b": 4.152, "c": 7.318, "beta": 109.71}, "sites": [["Na", "1a", 0, 0, 0], ["Na", "1e", 0.5, 0.5, 0], ["Ce", "1f", 0, 0.5, 0.5], ["Cd", "1g", 0.5, 0, 0.5], ["Se", "2m", 0.2398, 0, 0.7393], ["Se", "2n", 0.259, 0.5, 0.2733]], "relaxed_in": "r²SCAN+rVV10", "starting_structure": "a calculated one from the Alexandria database"}, "values": {"band_gap_eV": 1.49, "gap_type": "indirect, but nearly direct", "valence_top_at": "zone-boundary point k = (0.5, 0, −0.5)", "conduction_bottom_at": "zone-boundary point k = (0, 0.5, 0.5)", "least_direct_gap_eV": 1.51, "least_direct_gap_at": "zone-boundary point k = (0, 0.5, 0)", "band_gap_with_spin_orbit_eV": 1.4, "gap_type_with_spin_orbit": "direct", "valence_top_with_spin_orbit_at": "zone-boundary point k = (0, 0.5, 0)", "conduction_bottom_with_spin_orbit_at": "zone-boundary point k = (0, 0.5, 0)", "least_direct_gap_with_spin_orbit_eV": 1.4}, "ground_state": {"method": "r²SCAN+rVV10", "program": "dft", "energy_above_hull_meV_per_atom": 28, "band_gap_eV": 0.78, "magnetic_order": "none"}, "notes_on_the_results": {"notes": ["The remaining notes are on the crystal's structure and ground state.", "Its Ce comes out tetravalent, with no moment, which is doubtful in a compound without N, O, F or Cl: in our tests Ce was trivalent in all 30 such compounds that had a gap and a measured structure, though most of their formulas ask for that. So the real crystal, if it exists, may have moments on Ce, and then a narrower gap or none, whatever the method's usual error."]}, "run_times": {"this_property": ["HSE06 single point with band energies, 2 runs (8 atoms, bands at 6 k-points): 1.9 min (48 k-points) and 2.4 min (80 k-points) on 16 vCPUs (Intel Xeon).", "r²SCAN+SOC single point with band energies (8 atoms, 54 k-points, with a search for the band edges over many further k-points): 13 s on 16 vCPUs (Intel Xeon).", "HSE06+SOC single point with band energies (8 atoms, 48 k-points, bands at 1 k-point): 20 min on 16 vCPUs (Intel Xeon).", "r²SCAN single point, 2 runs (8 atoms): 10 s (48 k-points) and 24 s (200 k-points) on 4 vCPUs (Intel Xeon).", "r²SCAN single point with band energies (8 atoms, 120 k-points, bands at 193 k-points): 28 s on 16 vCPUs (Intel Xeon).", "r²SCAN single point with band energies, 2 runs (8 atoms, 120 k-points): 17 s (bands at 15 k-points) and 30 s (bands at 81 k-points) on 4 vCPUs (Intel Xeon).", "Together these used 6.8 vCPU-hours."]}}